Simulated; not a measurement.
{"material": "Pm-3m CoGa(110) on Cmcm VB(010)", "family": "joints between two conductors", "design": {"substrate": "VB", "film": "CoGa", "fit": 1}, "method": "One abrupt interface between two stoichiometric slabs in vacuum, at 0 K, with the film strained to the substrate. Indices are on the axes of each space group's standard setting. Each crystal was relaxed beforehand in r²SCAN+rVV10 in VASP. The learned potential PET-MAD ranked its faces and endings, and with D3 chose the arrangement, and but for magnetic metals and some other magnets set the film's thinning and inner displacements and each slab's far face, which DFT holds as they are. r²SCAN+rVV10 in our DFT code (PAW, 480 eV, dipole correction) relaxed up to 6 Å on each side of the interface, and the same atoms of each slab alone, for up to three pairs of endings. The values are those of the pair with the highest work of separation less the cost of its two cuts, which is the potential's less what the bare slabs gain in DFT.", "check_against_measurements": {"summary": "The works were compared with published values for 30 pairs. The 6 pairs of solid elements, whose values rest on estimated surface energies, were 0.27 J/m² off (root mean square), but the 24 of a metal on a carbide, nitride or boride, mostly measured as liquid drops and then raised by 28% (the median by which the solid metals' calculated surface energies exceed their liquids' measured surface tensions), were 1.3 J/m² too high on average, and their differences hardly beat predicting none (1.15 against 1.26 J/m²). The work functions of 41 faces, nearly all of elements, were 0.31 eV off, and 0.11 eV too low on average. Works between other compounds, and the distance, are unchecked. About a fifth of the library was added after this comparison: most of its magnets, ordered alloys and semimetals, every crystal of over 24 atoms, and those with Pr, Nd or a noble gas.", "properties": {"work of separation": {"bar": "missed, with an error in a change of 1.18 J/m², against a bar of 0.45 and 1.44 for predicting no change", "least_change_taken_as_resolved": "1.45 J/m²"}, "contact potential": {"bar": "missed, with an error in a change of 0.41 eV, against a bar of 0.30 and 0.82 for predicting no change", "least_change_taken_as_resolved": "0.45 eV"}}}, "warnings": ["CoGa is taken to have no magnetic order, and so has no spin here, whether or not r²SCAN would give it a moment.", "Nothing tests how far the two crystals would react in time, or whether this interface could be grown. Other faces, endings or oxygen contents can give very different values."], "caution": "Some of these results are doubtful; see the notes after them.", "substrate": {"formula": "VB", "space_group": "Cmcm", "lattice_lengths_A": [3.031, 7.999, 2.955], "face": "(010)", "cells_in_the_ending": 1, "outer_planes_before_relaxing": "V, B at 0.7 Å, B at 1.7 Å, V at 2.4 Å", "on_the_relaxed_bare_face": "each element's outermost atom lies at a depth of 0.0 Å for V and 0.6 Å for B", "bare_work_function_eV": 3.94}, "film": {"formula": "CoGa", "space_group": "Pm-3m", "lattice_lengths_A": [2.836, 2.836, 2.836], "face": "(110)", "cells_in_the_ending": 1, "outer_planes_before_relaxing": "CoGa, CoGa at 2.0 Å", "on_the_relaxed_bare_face": "each element's outermost atom lies at a depth of 0.0 Å for Ga and 0.3 Å for Co", "note": "The lattice lengths are the unstrained crystal's, and the bare levels the strained film's.", "bare_work_function_eV": 4.98}, "fit": "3 cells of CoGa(110) on 4 of VB(010), with [001] along [001], in 35.8 Å² and 84 atoms; the film is strained by +4.2% and +0.8% in the plane and −2.2% along its normal", "values": {"work_of_separation_J_per_m2": 4.36, "shortest_distance_across_A": 2.09, "contact_potential_eV": 1.04}, "standard_errors": {}, "definitions": {"work_of_separation_J_per_m2": "The energy to part the interface into two relaxed slabs, with the film still strained.", "shortest_distance_across_A": "The shortest distance between an atom of the substrate and one of the film.", "contact_potential_eV": "The film's work function less the substrate's, on the bare faces that join."}, "search": ["the learned potential PET-MAD, with D3's dispersion, relaxed 32 placings of 2 pairs of endings, and has a work of separation of 4.47 J/m² for this one", "VB ends, before relaxing and in one cell of its face, in V, B at 0.7 Å, B at 1.7 Å, V at 2.4 Å", "CoGa ends, before relaxing and in one cell of its face, in CoGa, CoGa at 2.0 Å"], "other_endings": ["in the same DFT with VB ending in B, V at 0.7 Å, V at 2.3 Å, B at 3.0 Å, which ranks 0.63 J/m² behind: contact potential −0.37 eV and work of separation 4.05 J/m², with a bare work function of 5.35 eV for VB and Co–B nearest across (its joined cell's furthest atom, of Co, moved 1.53 Å; less sure, for a rearranged joined cell)"], "bonding": "shortest distance across 2.09 Å (Co–B, the film's atom first); contacts within 1.17 times their covalent radii and 0.7 Å of both atoms' shortest: Co–B 2.8 per nm² at 2.09 Å, Co–V 16.7 per nm² at 2.24–2.53 Å, Ga–V 22.3 per nm² at 2.65–2.84 Å", "structure": {"cell_A": [[2.955, 0.0, 0.0], [0.0, 12.123, 0.0], [0.0, 0.0, 35.84]], "symbols": "V B B V V B B V V B B V V B B V V B B V V B B V V B B V V B B V V B B V V B B V V B B V V B B V Co Ga Co Ga Co Ga Co Ga Co Ga Co Ga Co Ga Co Ga Co Ga Co Ga Co Ga Co Ga Co Ga Co Ga Co Ga Co Ga Co Ga Co Ga", "substrate_atoms": 48, "positions_from_the_learned_potential_A": [[2.22, 12.12, 6.81], [0.74, 1.51, 7.37], [2.22, 1.52, 8.38], [0.74, 3.03, 9.06], [2.22, 1.52, 10.7], [0.74, 0.0, 11.37], [2.22, 0.0, 12.37], [0.74, 1.51, 13.04], [2.22, 12.12, 14.69], [0.74, 1.52, 15.35], [2.22, 1.52, 16.29], [0.74, 3.03, 17.01], [2.22, 3.03, 6.81], [0.74, 4.54, 7.37], [2.22, 4.55, 8.38], [0.74, 6.06, 9.06], [2.22, 4.55, 10.7], [0.74, 3.03, 11.37], [2.22, 3.03, 12.37], [0.74, 4.55, 13.04], [2.22, 3.03, 14.68], [0.74, 4.55, 15.36], [2.22, 4.55, 16.33], [0.74, 6.06, 17.02], [2.22, 6.06, 6.81], [0.74, 7.57, 7.37], [2.22, 7.58, 8.38], [0.74, 9.09, 9.06], [2.22, 7.58, 10.7], [0.74, 6.06, 11.37], [2.22, 6.06, 12.37], [0.74, 7.58, 13.04], [2.22, 6.06, 14.68], [0.74, 7.57, 15.35], [2.22, 7.58, 16.29], [0.74, 9.04, 17.07], [2.22, 9.09, 6.81], [0.74, 10.6, 7.37], [2.22, 10.61, 8.38], [0.74, 0.0, 9.06], [2.22, 10.61, 10.7], [0.74, 9.09, 11.37], [2.22, 9.09, 12.37], [0.74, 10.61, 13.05], [2.22, 9.1, 14.69], [0.74, 10.61, 15.4], [2.21, 10.61, 16.38], [0.74, 0.06, 17.06], [0.76, 10.62, 28.78], [2.24, 0.52, 29.03], [0.76, 0.52, 26.89], [2.24, 10.62, 26.93], [0.77, 10.62, 24.96], [2.24, 0.52, 24.98], [0.77, 0.52, 23.06], [2.24, 10.62, 23.01], [0.76, 10.62, 21.05], [2.24, 0.51, 21.17], [0.76, 0.41, 19.31], [2.23, 10.61, 18.84], [0.76, 6.58, 28.78], [2.24, 8.6, 29.03], [0.76, 8.6, 26.89], [2.24, 6.58, 26.93], [0.77, 6.58, 24.96], [2.24, 8.6, 24.98], [0.76, 8.6, 23.06], [2.24, 6.55, 23.01], [0.77, 6.56, 21.06], [2.24, 8.61, 21.17], [0.76, 8.7, 19.31], [2.24, 6.86, 19.03], [0.76, 2.54, 28.78], [2.24, 4.56, 29.03], [0.76, 4.56, 26.89], [2.24, 2.54, 26.93], [0.77, 2.54, 24.96], [2.24, 4.56, 24.98], [0.76, 4.56, 22.97], [2.24, 2.56, 23.01], [0.77, 2.55, 21.06], [2.25, 4.56, 20.93], [2.21, 4.55, 18.47], [2.24, 2.25, 19.03]], "relaxed_positions_A": [[2.22, 12.12, 6.81], [0.74, 1.51, 7.37], [2.22, 1.52, 8.38], [0.74, 3.03, 9.06], [2.22, 1.52, 10.7], [0.74, 0.0, 11.37], [2.22, 0.0, 12.37], [0.74, 1.51, 13.04], [2.22, 12.12, 14.69], [0.74, 1.51, 15.36], [2.22, 1.51, 16.31], [0.74, 3.03, 17.04], [2.22, 3.03, 6.81], [0.74, 4.54, 7.37], [2.22, 4.55, 8.38], [0.74, 6.06, 9.06], [2.22, 4.55, 10.7], [0.74, 3.03, 11.37], [2.22, 3.03, 12.37], [0.74, 4.55, 13.04], [2.22, 3.03, 14.69], [0.74, 4.55, 15.36], [2.22, 4.55, 16.34], [0.74, 6.06, 17.04], [2.22, 6.06, 6.81], [0.74, 7.57, 7.37], [2.22, 7.58, 8.38], [0.74, 9.09, 9.06], [2.22, 7.58, 10.7], [0.74, 6.06, 11.37], [2.22, 6.06, 12.37], [0.74, 7.58, 13.04], [2.22, 6.06, 14.69], [0.74, 7.58, 15.36], [2.22, 7.58, 16.31], [0.74, 9.04, 17.1], [2.22, 9.09, 6.81], [0.74, 10.6, 7.37], [2.22, 10.61, 8.38], [0.74, 0.0, 9.06], [2.22, 10.61, 10.7], [0.74, 9.09, 11.37], [2.22, 9.09, 12.37], [0.74, 10.61, 13.06], [2.22, 9.1, 14.7], [0.74, 10.61, 15.42], [2.22, 10.61, 16.39], [0.74, 0.05, 17.1], [0.75, 10.62, 28.89], [2.23, 0.51, 29.14], [0.75, 0.51, 27.01], [2.23, 10.61, 27.04], [0.75, 10.62, 25.07], [2.23, 0.51, 25.09], [0.75, 0.5, 23.15], [2.23, 10.62, 23.11], [0.75, 10.61, 21.14], [2.23, 0.5, 21.22], [0.75, 0.43, 19.31], [2.23, 10.61, 18.94], [0.75, 6.57, 28.89], [2.23, 8.6, 29.14], [0.75, 8.59, 27.01], [2.23, 6.57, 27.04], [0.75, 6.57, 25.07], [2.23, 8.6, 25.09], [0.75, 8.61, 23.15], [2.23, 6.55, 23.11], [0.75, 6.58, 21.19], [2.23, 8.61, 21.22], [0.75, 8.67, 19.31], [2.23, 6.8, 19.12], [0.75, 2.53, 28.89], [2.23, 4.55, 29.14], [0.75, 4.55, 27.01], [2.23, 2.53, 27.04], [0.75, 2.53, 25.07], [2.23, 4.55, 25.09], [0.75, 4.55, 23.06], [2.23, 2.55, 23.11], [0.75, 2.53, 21.19], [2.23, 4.55, 20.97], [2.22, 4.55, 18.43], [2.23, 2.3, 19.12]], "largest_force_eV_per_A": 0.064}, "notes_on_the_results": {"warnings": ["The joined cell has rearranged, moving an atom of Co in CoGa by 1.7 Å, and another search could end elsewhere."]}, "run_times": ["structure search with the learned potential PET-MAD and D3 (84 atoms): 145 s on 16 vCPUs (AMD EPYC).", "r²SCAN+rVV10 relaxation of a slab in our DFT code, 5 runs (36 to 84 atoms): 62 to 214 s each on 16 vCPUs (Intel Xeon).", "r²SCAN+rVV10 single point of a slab in our DFT code, 5 runs (36 to 84 atoms): 62 to 369 s each on 16 vCPUs (Intel Xeon)."]}